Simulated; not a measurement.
{"material": "amorphous Al₄₅Si₃₀Y₂₅ oxynitride with 12% N", "nominal_atomic_percent": {"Al": 17.6, "N": 7.31, "O": 53.58, "Si": 11.73, "Y": 9.78}, "how_its_cells_were_made": "The learned potential PET-MAD-S 1.6 cooled 6 melts of about 100 atoms (starting temperature 3700 to 4500 K) at 81 to 99 K/ps, with its pressure corrected to DFT's, to 45% of their starting temperature, and then to 300 K in a few ps. VASP, in r²SCAN+rVV10 without spin, then relaxed each glass's atoms and volume at 0 K. Springs kept the hot anions from pairing. So fast a quench leaves more disorder than a real glass has, and the composition may really crystallise or unmix.", "cell": "Number 5 of 6. One cell's values scatter about the glass's.", "atoms_in_the_cell": {"Al": 18, "N": 8, "O": 54, "Si": 12, "Y": 10}, "structure": {"method": "A learned potential's quench, last relaxed in r²SCAN+rVV10 by our DFT code.", "cubic_cell_side_angstrom": 10.75, "positions_angstrom": {"Al": [[9.22, 0.75, 1.14], [7.6, 3.76, 8.04], [3.37, 8.0, 1.48], [0.46, 10.39, 9.57], [2.49, 1.23, 7.58], [3.74, 5.96, 8.13], [8.23, 9.69, 6.02], [0.54, 9.77, 1.52], [4.33, 5.8, 2.94], [10.09, 5.41, 9.71], [5.89, 10.16, 1.28], [2.46, 8.63, 4.04], [6.31, 9.41, 9.31], [9.6, 2.43, 9.99], [4.59, 3.18, 9.51], [10.46, 0.01, 4.25], [1.18, 6.38, 5.33], [9.63, 7.93, 3.6]], "N": [[9.45, 9.33, 4.69], [7.28, 1.43, 5.03], [6.35, 9.47, 5.8], [7.78, 6.36, 6.61], [3.58, 4.09, 2.64], [8.97, 2.66, 7.05], [6.26, 2.63, 8.86], [6.17, 10.57, 3.04]], "O": [[7.09, 9.48, 0.19], [1.51, 10.51, 0.22], [9.81, 6.06, 0.54], [4.41, 6.55, 1.2], [1.95, 9.08, 2.39], [1.03, 5.82, 9.46], [3.72, 0.51, 6.49], [3.01, 5.01, 6.92], [3.05, 7.09, 3.12], [8.65, 3.76, 4.41], [5.83, 2.55, 2.97], [2.07, 7.62, 0.26], [2.19, 7.84, 5.65], [1.08, 2.0, 6.87], [9.94, 1.63, 4.73], [0.8, 4.49, 2.41], [8.18, 1.49, 2.39], [4.25, 4.9, 9.39], [8.18, 1.48, 10.46], [1.54, 2.43, 3.64], [6.17, 5.49, 2.72], [6.96, 0.12, 8.51], [2.05, 4.83, 4.7], [9.06, 8.63, 7.25], [5.14, 6.8, 7.42], [9.85, 0.12, 6.8], [0.43, 8.53, 9.17], [10.5, 1.32, 8.97], [9.19, 3.95, 9.34], [1.41, 10.25, 4.75], [8.27, 6.79, 3.52], [5.0, 3.33, 0.53], [6.89, 5.28, 8.87], [4.36, 9.36, 1.03], [4.63, 9.6, 8.89], [6.56, 3.76, 6.53], [5.95, 7.98, 3.32], [7.26, 7.02, 1.03], [4.05, 9.45, 4.4], [4.63, 5.42, 4.78], [10.23, 2.26, 0.82], [10.49, 0.29, 2.48], [10.68, 6.72, 6.55], [1.76, 10.48, 8.25], [3.67, 1.41, 1.99], [3.43, 1.97, 8.94], [0.3, 6.91, 3.91], [3.89, 2.88, 5.47], [10.13, 8.35, 1.9], [5.67, 0.77, 0.06], [9.3, 6.64, 8.79], [9.85, 10.15, 0.1], [2.78, 7.43, 8.41], [6.95, 7.84, 8.93]], "Si": [[6.88, 1.32, 3.39], [4.5, 2.79, 2.0], [1.56, 7.35, 9.48], [2.05, 3.9, 3.24], [6.97, 6.92, 2.59], [10.31, 1.61, 7.31], [6.7, 6.58, 7.9], [8.62, 2.42, 5.39], [6.77, 1.26, 9.68], [5.75, 9.39, 4.21], [3.55, 4.45, 5.52], [9.2, 7.0, 7.21]], "Y": [[3.08, 0.99, 4.27], [4.22, 8.97, 6.86], [8.84, 8.06, 10.6], [3.5, 0.14, 10.39], [5.86, 5.44, 0.18], [0.75, 6.54, 1.75], [0.49, 9.13, 6.7], [10.12, 2.86, 2.89], [5.74, 1.67, 6.69], [6.96, 5.1, 4.94]]}}, "density": {"method": "The volume that VASP's r²SCAN+rVV10 gave after the learned potential's quench.", "known_error": "It was 4% from the measured density (root mean square) in 45 oxide glasses and dense films.", "g_per_cm3": 3.59}, "thermal_conductivity": {"method": "Calculated by the harmonic theory of Allen and Feldman, in r²SCAN+rVV10 without spin, by our plane-wave PAW DFT code. That relaxed the cell's atoms again at its volume, to 0.003 eV/Å, and found its force constants by perturbation theory, at 500 eV and Γ. They were interpolated to 4×4×4 wavevectors, with the long-ranged forces of the Born charges. A mode's diffusivity sums its couplings to the others by the heat flux, and we gave that sum's delta function a Gaussian's standard deviation of 1.4 meV, which is four spacings of the lower half of the modes. The modes have Bose–Einstein statistics, and the structure is frozen at every temperature. Anharmonicity, the long free paths of sound waves, any electrons' heat and a film's interfaces are left out.", "known_error": "It usually reads low, and it failed its check on films. For about 55 bulk oxide glasses at room temperature, it gave a median 0.8 of the measured value, and 0.65 to 1.1 for eight in ten. About a quarter of those were measured as diffusivities, which we multiplied by our own heat capacities. For 19 oxide and nitride films the median was 0.8 too, but that range was 0.5 to 1.6, and it predicted the changes between one laboratory's films no better than assuming none. In–Zn and In–Ga–Zn oxides read 0.45 to 0.75, and no oxide of Hf or Zr could be checked. Other temperatures are nearly unchecked, and the cold values can be much lower still, as Si₃N₄'s was at 100 K.", "at_300_k_w_per_m_k": 0.991, "along_x_y_and_z_at_300_k_w_per_m_k": [1.06, 0.921, 0.996], "by_temperature_w_per_m_k": {"100 K": 0.437, "150 K": 0.643, "200 K": 0.796, "250 K": 0.908, "300 K": 0.991, "400 K": 1.1, "500 K": 1.16, "600 K": 1.2}}, "dielectric_response": {"method": "Perturbation theory in r²SCAN+rVV10 by our DFT code, on a shifted 2×2×2 mesh, with the ions' part from the harmonic modes at Γ. One soft mode can dominate that part in a cell.", "known_error": "These weren't themselves checked against measurements. In 356 oxide cells both constants were a median 2% above those of a method in VASP, whose static constant erred by about 25% against measured oxides. That one was 1.6 to 1.8 times too high for five of nine films with much La or Zr, and only 0.4 to 0.6 of the four highest measured constants, those of Nb₂O₅, SrTa₂O₆, LaLuO₃ and a bismuth borate.", "electronic_dielectric_constant": 3.15, "static_dielectric_constant": 10.9, "mean_born_charges_e": {"Al": 2.78, "N": -2.22, "O": -1.97, "Si": 3.11, "Y": 3.65}}, "run_times": ["r²SCAN+rVV10 relaxation, perturbation theory with a field and Allen–Feldman sums in our DFT code (102 atoms): 415 s on 16 vCPUs (AMD EPYC)."]}